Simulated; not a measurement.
{"formula": "Ba2Ag8Se7", "space_group": "Pmn2_1", "property": "spin–orbit splittings at the band edges", "method": {"name": "r²SCAN with spin–orbit coupling", "program": "dft", "known_error": "In our tests on 11 semiconductors with no atom heavier than tellurium, r²SCAN's split-off energies were typically 5% under the measured ones (in Carrier and Wei, arXiv:cond-mat/0403409), while its gaps are usually too narrow, and its spin splittings have had only one test against measurement (Sakano et al., arXiv:1205.3005)."}, "notes": ["The bands, and so the gap, were made self-consistent with spin–orbit coupling, with no atom moved.", "Coordinates of k are in the reciprocal axes of the conventional cell.", "The remaining notes are on the crystal's structure and ground state.", "r²SCAN puts Cu's and Ag's filled d levels too high, so such a compound's gap is typically 0.6 to 1.1 eV too narrow, and can close."], "values": {"r²SCAN_gap_without_the_coupling_eV": 0.84, "r²SCAN_gap_with_the_coupling_eV": 0.82, "valence_top_at": "zone-boundary point k = (0.5, 0, 0)", "conduction_bottom_at": "near k = (0, 0.5, 0.4)", "valence_spin_splitting_meV": 0, "valence_spin_splitting_coefficient_α_eV_Å": 0.06, "conduction_spin_splitting_meV": 0}, "structure": {"cell": {"a": 16.35, "b": 11.359, "c": 4.524}, "sites": [["Ag", "2a", 0, 0.0765, 0], ["Ag", "2a", 0, 0.6879, 0.1223], ["Ag", "4b", 0.1045, 0.9805, 0.4897], ["Ag", "4b", 0.1462, 0.7149, 0.4759], ["Ag", "4b", 0.2118, 0.8689, 0.9825], ["Ba", "4b", 0.1357, 0.3787, 0.9885], ["Se", "2a", 0, 0.286, 0.4804], ["Se", "2a", 0, 0.5028, 0.5044], ["Se", "2a", 0, 0.8074, 0.6361], ["Se", "4b", 0.1569, 0.0811, 0.0024], ["Se", "4b", 0.2193, 0.644, 0.9869]], "relaxed_in": "r²SCAN", "starting_structure": "a guess, made by putting other elements into another crystal's structure, and relaxing or resizing it with learned potentials"}, "ground_state": {"method": "r²SCAN", "program": "dft", "energy_above_hull_meV_per_atom": 0, "magnetic_order": "none"}, "notes_on_the_results": {"notes": ["Without the coupling, neither edge is a threefold level that lies clear of the other bands, so no split-off energy is given.", "Spins at the valence edge: the band's two branches lie within 1 meV of each other. Near the zone-boundary point k = (0.5, 0, 0) they part by 2αk, with a linear coefficient α of 0.06 eV Å across [0 1 0] and next to nothing along it. The spins keep mostly to one axis, along [0 1 0]. Their component along it makes up 100% of their squared length, with each direction of k weighted by its splitting squared. But the spin–orbit field that splits the branches keeps less to one axis than the spins do, since they follow it more fully along some axes than along others. The field's share, which is the largest α² over the sum of α² along α's three principal axes, is 54%, and counts as the overall share. Rashba's pattern makes up 50% of the spins' squared length, with the same weights.", "Spins at the conduction edge: the band's two branches lie within 1 meV of each other. The edge lies 0.145 Å⁻¹ from the zone-boundary point k = (0, 0.5, 0.5), where time reversal makes them meet, and 165 meV lower than the band there. That is more than the splitting, so the edge has been moved by something else, and no linear coefficient describes it."]}, "run_times": {"this_property": ["r²SCAN+SOC single point with band energies (34 atoms, 20 k-points, with a search for the band edges over many further k-points): 7.0 min on 16 vCPUs (AMD EPYC)."]}}